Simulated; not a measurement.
{"formula": "MnAs", "space_group": "P6_3/mmc", "property": "relaxed structure and ground state", "method": {"name": "HSEsol", "program": "dft", "in_general": "The crystal is relaxed with density functional theory in a plane-wave PAW code, using HSEsol, a hybrid of PBEsol with a quarter of exact exchange at short range, with spin. DFT starts from a learned potential's guess (PET-MAD or PET-OMat) where that lies near the starting structure, and from the starting structure too where the guess goes far. A few collinear magnetic orders are tried wherever a moment survives, and the relaxation keeps the starting symmetry unless such an order lowers it. All this is at 0 K, for perfectly ordered crystals, without zero-point energy, spin–orbit coupling, a Hubbard U or long-range dispersion forces. Here r²SCAN relaxes each crystal first and searches its magnetic orders. HSEsol then relaxes it again on a coarser k-mesh, and its energy is corrected to the usual mesh by the change that r²SCAN shows between the two. In HSE06, where we tested it, that leaves an error of about 2 meV per atom in an insulator, and up to 20 in a metal. Where both functionals give a crystal no moments and a gap of over 0.15 eV, and r²SCAN shows that the coarser mesh displaces its structure, that is corrected in the same way.", "caveats": ["In a magnetic alloy or element, HSEsol has several states of the d orbitals, and one of lower symmetry may lie below this one. In our tests in HSE06 one did in four of eight such metals, by 0.04 to 0.21 eV per atom. Opposed spins can themselves lower the symmetry and reach such a state, so the difference between the two orders may be off by as much.", "HSEsol keeps HSE06's screening length, which HSE06's authors chose partly by its agreement with 13 solids' measured band gaps.", "It is sometimes given in P6₃mc, a subgroup of this structure's P6₃/mmc."]}, "notes": ["In a magnetic alloy or element, HSEsol has several states of the d orbitals, and one of lower symmetry may lie below this one. In our tests in HSE06 one did in four of eight such metals, by 0.04 to 0.21 eV per atom. Opposed spins can themselves lower the symmetry and reach such a state, so the difference between the two orders may be off by as much.", "HSEsol began from r²SCAN's result, and ran on a coarser k-mesh. Its energy is corrected to the usual mesh by the change that r²SCAN shows between the two, which in a metal leaves it uncertain by 5 to 20 meV per atom."], "caution": "Some of these results are doubtful; see the notes after them.", "values": {"volume_Å3_per_atom": 17.97, "density_g_per_cm3": 6.0, "formation_energy_eV_per_atom": -0.437, "band_gap_eV": 0.0, "magnetic_order": "ferromagnetic", "net_spin_moment_μB_per_formula_unit": 3.99, "largest_atomic_spin_moment_μB": 4.11}, "structure": {"cell": {"a": 3.764, "c": 5.86}, "sites": [["Mn", "2a", 0, 0, 0], ["As", "2c", "1/3", "2/3", 0.25]], "relaxed_in": "HSEsol", "starting_structure": "a measured one from the Crystallography Open Database", "before_relaxation": {"space_group": "P6_3/mmc", "cell": {"a": 3.71, "c": 5.691}, "sites": [["Mn", "2a", 0, 0, 0], ["As", "2c", "1/3", "2/3", 0.25]]}}, "measured": ["Measured at an unlisted temperature: a = 3.710 Å and c = 5.691 Å (Wyckoff, Crystal Structures, volume 1, 1963; COD 9008898). That cell is probably in the old kX units, and so may be 0.2% too short. The relaxed volume is 6.0% larger."], "notes_on_the_results": {"notes": ["Relaxed MnAs: space group P6_3/mmc, 4 atoms in the primitive cell, 17.97 Å³ per atom, 6.00 g/cm³", "Neighbours: Mn has 6 As at 2.62 Å and 2 Mn at 2.93 Å [MnAs₆ octahedron]. As has 6 Mn at 2.62 Å.", "Formation energy: −0.437 eV per atom, from antiferromagnetic δ-Mn (space group Im-3m, not its usual form) and black As (space group Cmce; HSEsol puts this form 19 meV per atom lower than grey As).", "Magnetism: ferromagnetic, with a net moment of 3.99 μB per formula unit (μ₀M = 1.293 T). The moments within atomic spheres, whose radii are about 0.4 of each atom's shortest bond and so grow with it, are Mn 4.11, As −0.23 μB. r²SCAN searched the magnetic orders from nine collinear starts, and its best with opposed spins was then relaxed in HSEsol too. In HSEsol that lies 133 meV per Mn above parallel spins, give or take 40 on these k-meshes. In r²SCAN itself, the best order with opposed spins lies 74 meV per Mn above parallel spins.", "r²SCAN had relaxed the crystal to 17.36 Å³ per atom.", "Band gap (HSEsol): none, so it is a metal. The run keeps the crystal's symmetry, so it would miss a gap that needs orbitals or charges to order."]}, "run_times": {"this_calculation": ["The learned potential PET-OMat, first guess at the structure, which DFT may not use (4 atoms): 8 s on 4 vCPUs (Intel Xeon).", "r²SCAN single point, 12 runs (spin-polarised): from 5 s (4 atoms, 196 k-points) to 21 s (8 atoms, 845 k-points) on 4 vCPUs (AMD EPYC), summing to 2.1 min.", "r²SCAN single point, 5 runs (spin-polarised): from 8 s (8 atoms, 616 k-points) to 14 s (16 atoms, 216 k-points, light settings) on 16 vCPUs, summing to 55 s.", "r²SCAN relaxation (4 atoms, 700 k-points, spin-polarised, 6 steps): 12 s on 4 vCPUs (AMD EPYC).", "r²SCAN relaxation, 5 runs (spin-polarised): from 6 s (8 atoms, 280 k-points, 5 steps) to 14 s (8 atoms, 616 k-points, 6 steps) on 16 vCPUs (AMD EPYC), summing to 53 s.", "HSEsol single point, 4 runs (spin-polarised): from 70 s (4 atoms, 600 k-points) to 13 min (8 atoms, 300 k-points) on 16 vCPUs (AMD EPYC), summing to 21 min.", "HSEsol relaxation, 2 runs (spin-polarised, 4 steps): 4.6 min (4 atoms, 600 k-points) and 13 min (8 atoms, 300 k-points) on 16 vCPUs (AMD EPYC).", "Together these used 11 vCPU-hours."]}}